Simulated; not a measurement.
{"formula": "Ni6GaAl", "space_group": "P4/mmm", "property": "electric field gradients and quadrupole couplings", "method": {"name": "r²SCAN", "program": "our DFT code", "known_error": "In our tests on 74 crystals, none a known magnet or with a U, 83 quadrupole couplings lay typically 10% from the measured ones, but small ones can be far off, and in four salts with nearly degenerate d orbitals Fe's Mössbauer splittings were mostly 1.6 to 3 times too large."}, "notes": ["The gradients are for atoms at rest. Vzz is the tensor's principal value of largest size. A coupling is the size of eQVzz/h, for the isotope's tabulated quadrupole moment Q (Stone, IAEA, INDC(NDS)-0833, 2021). A site's number counts its element's sites in the structure's order.", "The gradients are those of the magnetic state, whose order, uneven filling of the orbitals or slight distortion can give a site a gradient or an asymmetry that the structure's symmetry forbids. Where it makes a site's atoms differ, the largest is given. An NQR line leaves out the hyperfine field of that order, which would split it.", "The remaining notes are on the crystal's structure and ground state.", "r²SCAN can give a metal moments that are too large, or that the real one lacks, and can choose the wrong order."], "caution": "Some of these results are doubtful; see the notes after them.", "values": {"sites": {"Ni1": {"Vzz_1e21_V_per_m2": -1.67, "asymmetry": 0.0, "isotope": "61Ni", "quadrupole_coupling_size_MHz": 6.53, "highest_NQR_line_MHz": 3.27}, "Ni2": {"Vzz_1e21_V_per_m2": -1.74, "asymmetry": 0.0, "isotope": "61Ni", "quadrupole_coupling_size_MHz": 6.81, "highest_NQR_line_MHz": 3.4}, "Ni3": {"Vzz_1e21_V_per_m2": -1.73, "asymmetry": 0.02, "isotope": "61Ni", "quadrupole_coupling_size_MHz": 6.8, "highest_NQR_line_MHz": 3.4}, "Ga": {"Vzz_1e21_V_per_m2": 0.29, "asymmetry": 0.0, "isotope": "69Ga", "quadrupole_coupling_size_MHz": 1.19, "highest_NQR_line_MHz": 0.597}, "Al": {"Vzz_1e21_V_per_m2": -0.08, "asymmetry": 0.0, "Vzz_axis": "along c", "isotope": "27Al", "quadrupole_coupling_size_MHz": 0.285, "highest_NQR_line_MHz": 0.085}}}, "structure": {"cell": {"a": 3.532, "c": 7.068}, "sites": [["Ni", "1a", 0, 0, 0], ["Ni", "1b", 0, 0, 0.5], ["Ni", "4i", 0, 0.5, 0.2508], ["Ga", "1c", 0.5, 0.5, 0], ["Al", "1d", 0.5, 0.5, 0.5]], "relaxed_in": "r²SCAN", "starting_structure": "a calculated one from the Materials Project"}, "ground_state": {"method": "r²SCAN", "program": "our DFT code", "energy_above_hull_meV_per_atom": 0, "magnetic_order": "ferromagnetic"}, "notes_on_the_results": {"notes": ["By Löwdin's projections, Al's p orbital along the axis of Vzz holds 0.84 electrons, and the two across it 0.84 each on average. These counts move charge from anions to cations, so they compare only between sites with like neighbours, and to about 0.03 electron. In our tests an imbalance of under 0.2 electron followed the gradient poorly.", "The gradient at Ni1, Ni2 and Ni3 is less sure than the known error says. In our repeats of gradients over 0.3 × 10²¹ V/m² that passed our other checks, our DFT code's and VASP's sizes differed by over a quarter at 17 of 48 sites of Ni and 12 of 44 of Ir, against 4% of all others.", "At Ni1, Ni2, Ni3 and Ga, a coarser mesh of k-points may change the gradient by up to a quarter, or by 0.04 × 10²¹ V/m² where it is small."]}, "run_times": {"this_property": ["Our DFT code, r²SCAN single point with electric field gradients, 2 runs (8 atoms, spin-polarised): 35 s (2,028 k-points) and 59 s (4,536 k-points) on 16 vCPUs (AMD EPYC).", "Our DFT code, r²SCAN single point (8 atoms, 968 k-points, spin-polarised): 72 s on 4 vCPUs (AMD EPYC).", "Together these used 30 vCPU-minutes."]}}